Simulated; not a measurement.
{"material": "amorphous Ge₄₇Te₅₃", "family": "infrared chalcogenide glasses", "design": {"base": "Te", "second": "Ge", "second_percent": 47, "third": null, "third_percent": 0, "fourth": null, "fourth_percent": 0}, "nominal_atomic_percent": {"Ge": 47.0, "Te": 53.0}, "method": "One cell of this glass, which learned potentials quenched from the melt and DFT then relaxed. One cell's values scatter about the glass's. The melts were cooled under a load, which was chosen to bring six trial glasses near their measured densities. So fast a quench leaves more disorder than a real glass has, and the composition may really crystallise or unmix. The cells were relaxed in r²SCAN+rVV10 at one k-point, without spin, first by VASP and then more tightly by our DFT code, which moved this cell's atoms by up to 0.47 Å. The density, the neighbours, the spectrum and HSE06's levels are our DFT code's, of the cells as it left them. The moduli, the formation energy and any dielectric constant are VASP's, of the cells as VASP had left them. A cell counts as relaxed if no force is over 0.15 eV/Å. A learned potential proposes how the ions follow a strain or a field, and directions in which it slides are pinned. That can leave one cell's modulus a fifth too high. The moduli are Voigt's averages, an upper bound. Neighbours are counted within 0.4 Å of the sum of their covalent radii but not across four-membered rings, and their means are over the atoms. The mean bond length averages each kind of bond's median. The formation energy is from the elements' crystals and molecules, whose runs had their own cutoff and k-meshes, with no correction. The electrons' responses are plain r²SCAN's. The spectrum is our DFT code's, of independent electrons on a 2×2×2 mesh, with the empty bands raised by HSE06's shift. Tauc's line is fitted where α is 100,000 to 400,000 per cm. The index is at 1550 nm, from that spectrum alone. The index leaves out the defects' absorption, below the Tauc gap or under 0.25 eV in r²SCAN. A nearly gapless cell's index can be a fifth from the others'. In plain r²SCAN this cell's gap is 0.35 eV at Γ, but 0.29 eV on the spectrum's mesh, so a gap at Γ overstates its band gap.", "check_against_measurements": {"summary": "Against measurements on chalcogenide films and glasses, this method's mean error, and its root-mean-square error in a change, were: density 3% low and 4% (32 cases, and 1 with no value); Young's modulus 14% low and 20% (32 cases); index 7% high and 11% (18 cases); dielectric constant κ 4% high and 24% (8 cases, and 2 with no value); Tauc gap 22% low and 29% (27 cases). Over amorphous materials of all sorts, they were 1% high and 2% for 50 bond lengths, and 1% high and 13% for 53 coordination numbers. Between like materials the Tauc gap did no better than predicting no change. There were too few cases to judge dielectric constant κ. No formation energy or thermal conductivity was compared. The check didn't have our DFT code's relaxation, spectra and levels, so the errors with those are untested.", "properties": {"density": {"bar": "met", "least_change_taken_as_resolved": "10%"}, "Young's modulus": {"bar": "missed, with an error in a change of 20%, against a bar of 13% and 44% for predicting no change", "least_change_taken_as_resolved": "22%"}, "refractive index": {"bar": "missed, with an error in a change of 11%, against a bar of 3.5% and 22% for predicting no change", "least_change_taken_as_resolved": "13%"}, "mean bond length": {"bar": "missed, with an error in a change of 2.7% among films, against a bar of 2% and 22% for predicting no change", "least_change_taken_as_resolved": "4%"}, "mean coordination number": {"bar": "missed, with an error in a change of 13% (15% among films), against a bar of 10% and 69% for predicting no change", "least_change_taken_as_resolved": "17%"}}, "failed": {"Tauc gap, between like materials": "an error in a change of 29%, against a bar of 9% and 24% for predicting no change"}}, "atoms_in_the_cell": {"Ge": 47, "Te": 53}, "density_g_per_cm3": 5.436, "youngs_modulus_gpa": null, "mean_coordination": 2.94, "mean_bond_length_angstrom": 2.716, "formation_energy_ev_per_atom": 0.062, "refractive_index": 4.542, "tauc_gap_ev": 0.516, "bulk_modulus_gpa": null, "shear_modulus_gpa": null, "hse06_gap_between_levels_at_gamma_ev": 0.573, "failures": ["It gave no response to a field. As VASP had left it, its gap in r²SCAN is under 0.25 eV on the spectrum's finer mesh, which is too narrow for a finite field, and its response is left out."], "structure_from_the_learned_potential": {"cubic_cell_side_angstrom": 14.474, "positions_angstrom": {"Ge": [[2.913, 1.306, 13.003], [12.181, 12.322, 8.668], [2.414, 6.973, 4.448], [6.256, 7.064, 10.829], [6.076, 12.779, 7.148], [0.166, 12.504, 4.259], [2.895, 7.951, 0.569], [5.277, 12.16, 3.718], [14.144, 8.944, 13.952], [12.992, 7.88, 4.485], [14.274, 4.672, 8.905], [5.944, 14.304, 2.477], [4.736, 5.584, 1.924], [13.473, 11.925, 10.885], [0.318, 5.876, 1.547], [11.29, 5.452, 14.268], [11.83, 0.318, 6.193], [8.806, 4.869, 14.015], [6.081, 9.146, 8.238], [6.816, 8.191, 14.278], [10.342, 10.462, 5.687], [7.157, 2.21, 5.381], [1.192, 1.752, 8.945], [13.454, 1.682, 12.349], [8.01, 9.019, 3.484], [14.261, 0.546, 1.613], [8.989, 12.432, 0.63], [9.166, 0.745, 5.248], [6.902, 4.827, 7.767], [3.957, 7.953, 7.816], [6.799, 4.222, 2.621], [4.93, 12.378, 9.289], [3.549, 4.742, 9.125], [2.26, 11.756, 0.764], [12.205, 4.04, 12.445], [5.493, 12.303, 13.281], [0.22, 8.435, 7.654], [12.022, 1.269, 2.558], [8.883, 11.996, 10.203], [10.871, 7.544, 3.07], [2.207, 14.114, 9.845], [11.18, 8.661, 11.481], [7.968, 1.514, 9.179], [9.578, 4.969, 10.109], [6.744, 1.12, 0.485], [11.67, 12.855, 12.305], [0.596, 1.444, 5.483]], "Te": [[10.836, 14.167, 10.201], [0.505, 8.255, 2.729], [10.472, 10.206, 8.931], [0.018, 13.736, 6.807], [0.699, 2.338, 14.38], [4.291, 13.815, 5.684], [2.475, 11.789, 8.703], [8.127, 6.853, 1.751], [13.087, 2.235, 8.77], [1.738, 0.366, 3.4], [6.595, 10.473, 6.06], [0.686, 6.447, 13.496], [11.587, 0.321, 14.053], [5.966, 4.407, 10.449], [8.296, 13.469, 3.479], [5.195, 2.159, 3.626], [4.724, 6.35, 13.826], [11.979, 13.349, 3.831], [8.496, 7.217, 12.317], [4.601, 5.846, 6.476], [0.827, 13.519, 11.971], [9.73, 3.24, 8.011], [6.1, 10.438, 10.557], [3.727, 13.89, 0.35], [2.308, 4.512, 2.586], [2.411, 9.294, 6.203], [14.113, 6.201, 6.201], [6.657, 11.096, 1.001], [12.491, 4.658, 1.98], [1.617, 3.486, 10.886], [12.244, 5.836, 10.456], [13.144, 10.155, 5.843], [5.835, 2.174, 7.609], [11.551, 8.053, 14.316], [2.825, 11.061, 3.169], [2.218, 2.962, 6.837], [12.777, 2.561, 4.912], [7.733, 14.079, 13.112], [5.007, 2.791, 13.985], [8.078, 4.617, 4.934], [2.978, 10.101, 13.384], [9.71, 3.07, 12.035], [13.937, 9.377, 11.236], [9.825, 10.988, 12.658], [4.569, 8.018, 2.988], [9.555, 7.836, 5.493], [14.218, 12.463, 0.757], [8.683, 2.62, 1.48], [8.485, 13.808, 7.483], [10.388, 10.226, 2.807], [7.931, 7.417, 8.665], [2.601, 7.18, 9.88], [4.667, 0.1, 10.709]]}}, "structure_relaxed_by_dft": {"cubic_cell_side_angstrom": 14.594, "positions_angstrom": {"Ge": [[3.091, 1.36, 13.111], [12.17, 12.556, 8.828], [2.509, 6.973, 4.609], [6.413, 7.091, 10.974], [6.07, 12.872, 7.185], [0.12, 12.552, 4.196], [2.978, 8.365, 0.458], [5.281, 12.252, 3.735], [14.257, 9.175, 14.045], [13.179, 7.991, 4.52], [14.343, 4.521, 8.873], [5.972, 14.438, 2.556], [4.78, 5.76, 1.931], [13.462, 12.116, 11.059], [0.46, 6.016, 1.598], [11.437, 5.457, 14.334], [11.986, 0.17, 6.306], [8.934, 4.782, 14.106], [6.138, 9.177, 8.329], [7.179, 8.385, 14.324], [10.471, 10.599, 5.671], [7.201, 2.248, 5.444], [1.137, 1.627, 9.024], [13.829, 2.022, 12.169], [8.123, 9.028, 3.546], [14.334, 0.602, 1.538], [8.955, 12.596, 0.604], [9.259, 0.798, 5.319], [6.979, 4.759, 7.906], [3.987, 8.001, 7.872], [6.812, 4.327, 2.641], [5.035, 12.486, 9.406], [3.547, 4.762, 9.089], [2.202, 11.955, 0.602], [12.412, 4.184, 12.437], [5.49, 12.391, 13.441], [0.261, 8.535, 7.721], [12.098, 1.214, 2.605], [8.914, 12.078, 10.371], [11.028, 7.593, 3.159], [2.178, 14.121, 9.961], [11.196, 8.746, 11.643], [7.997, 1.455, 9.238], [9.675, 4.925, 10.177], [6.753, 1.181, 0.554], [11.679, 12.998, 12.58], [0.603, 1.369, 5.47]], "Te": [[10.768, 14.267, 10.435], [0.652, 8.363, 2.836], [10.532, 10.396, 9.015], [0.036, 13.764, 6.78], [0.793, 2.352, 14.451], [4.241, 13.887, 5.711], [2.584, 11.845, 8.783], [8.252, 6.877, 1.753], [13.145, 2.023, 8.901], [1.709, 0.318, 3.332], [6.619, 10.528, 6.135], [0.972, 6.766, 13.718], [11.413, 0.196, 14.426], [5.928, 4.454, 10.52], [8.402, 13.721, 3.41], [5.24, 2.211, 3.681], [4.931, 6.746, 14.009], [12.061, 13.421, 3.861], [8.713, 7.074, 12.365], [4.571, 5.749, 6.678], [0.789, 13.631, 12.087], [9.712, 3.204, 8.006], [6.038, 10.418, 10.659], [3.767, 14.047, 0.326], [2.421, 4.528, 2.599], [2.495, 9.344, 6.192], [14.12, 6.315, 6.34], [6.596, 11.17, 1.03], [12.806, 4.687, 1.89], [1.378, 3.426, 11.0], [12.361, 5.857, 10.347], [13.273, 10.267, 5.898], [5.851, 2.14, 7.683], [11.732, 8.077, 14.438], [2.948, 11.07, 2.903], [2.092, 2.966, 6.945], [12.855, 2.473, 5.002], [7.691, 14.214, 13.281], [5.145, 2.908, 14.064], [8.013, 4.71, 4.967], [2.837, 10.36, 13.23], [9.965, 3.031, 12.132], [13.937, 9.535, 11.351], [9.892, 11.009, 12.828], [4.803, 7.883, 3.424], [9.728, 7.95, 5.57], [14.247, 12.625, 0.747], [8.693, 2.675, 1.594], [8.505, 13.892, 7.503], [10.496, 10.268, 2.81], [7.986, 7.438, 8.756], [2.54, 7.197, 9.859], [4.611, 0.118, 10.792]]}}, "structure_as_vasp_had_left_it": {"cubic_cell_side_angstrom": 14.604, "positions_angstrom": {"Ge": [[3.059, 1.321, 13.098], [12.268, 12.447, 8.764], [2.509, 7.049, 4.52], [6.334, 7.149, 10.959], [6.133, 12.912, 7.198], [0.139, 12.574, 4.218], [2.877, 8.134, 0.556], [5.311, 12.322, 3.777], [14.223, 9.044, 14.092], [13.147, 7.941, 4.534], [14.403, 4.605, 8.953], [5.964, 14.489, 2.545], [4.729, 5.652, 1.883], [13.592, 12.061, 11.0], [0.356, 5.962, 1.575], [11.355, 5.453, 14.362], [11.984, 0.191, 6.249], [8.841, 4.815, 14.083], [6.106, 9.21, 8.312], [6.893, 8.277, 14.348], [10.435, 10.571, 5.731], [7.216, 2.244, 5.469], [1.24, 1.74, 9.088], [13.631, 1.789, 12.416], [8.049, 8.975, 3.616], [14.394, 0.611, 1.588], [9.019, 12.606, 0.696], [9.287, 0.818, 5.296], [6.891, 4.847, 7.883], [3.972, 8.004, 7.841], [6.846, 4.367, 2.673], [5.077, 12.53, 9.413], [3.453, 4.781, 9.167], [2.278, 11.917, 0.701], [12.332, 4.096, 12.517], [5.578, 12.387, 13.444], [0.242, 8.545, 7.733], [12.152, 1.281, 2.635], [8.979, 12.107, 10.374], [10.978, 7.571, 3.184], [2.228, 14.185, 9.953], [11.203, 8.773, 11.683], [8.102, 1.499, 9.219], [9.669, 4.949, 10.09], [6.774, 1.193, 0.539], [11.809, 13.029, 12.451], [0.661, 1.379, 5.548]], "Te": [[10.894, 14.262, 10.299], [0.555, 8.355, 2.797], [10.544, 10.355, 9.04], [0.022, 13.772, 6.824], [0.783, 2.353, 14.464], [4.322, 13.972, 5.72], [2.631, 11.914, 8.747], [8.187, 6.864, 1.736], [13.262, 2.104, 8.903], [1.742, 0.308, 3.395], [6.586, 10.56, 6.098], [0.693, 6.558, 13.641], [11.736, 0.404, 14.167], [5.878, 4.491, 10.515], [8.391, 13.738, 3.428], [5.255, 2.246, 3.703], [4.699, 6.491, 13.946], [12.077, 13.434, 3.829], [8.594, 7.211, 12.426], [4.613, 5.859, 6.52], [0.875, 13.589, 12.091], [9.811, 3.235, 7.945], [6.088, 10.469, 10.652], [3.815, 14.014, 0.318], [2.335, 4.506, 2.652], [2.455, 9.373, 6.199], [14.166, 6.284, 6.36], [6.739, 11.175, 1.014], [12.677, 4.678, 1.941], [1.613, 3.532, 11.024], [12.361, 5.804, 10.43], [13.25, 10.241, 5.881], [5.9, 2.156, 7.726], [11.647, 8.082, 14.504], [2.931, 11.138, 3.067], [2.193, 3.022, 6.948], [12.929, 2.496, 4.997], [7.783, 14.231, 13.319], [5.125, 2.88, 14.048], [8.085, 4.69, 4.991], [3.012, 10.25, 13.448], [9.843, 3.062, 12.067], [13.963, 9.478, 11.373], [10.017, 11.097, 12.86], [4.631, 8.043, 3.019], [9.702, 7.918, 5.616], [14.335, 12.626, 0.777], [8.693, 2.723, 1.571], [8.575, 13.911, 7.494], [10.397, 10.255, 2.863], [7.954, 7.474, 8.77], [2.521, 7.25, 9.858], [4.67, 0.137, 10.812]]}}, "electronic_dielectric_constant": null, "notes_on_the_results": {"why_null": "Values of youngs_modulus_gpa, bulk_modulus_gpa and shear_modulus_gpa that aren't known to be sound are left out."}, "run_times": ["melt and quench on a learned NEP in LAMMPS, and an anneal on PET-MAD-S 1.6, 6 runs (100 atoms): 1,084 to 1,390 s each on 4 vCPUs (AMD EPYC, Intel Xeon).", "r²SCAN+rVV10 relaxation in our DFT code, 6 runs (100 atoms): 55 to 312 s each on 8 vCPUs (AMD EPYC, Intel Xeon).", "r²SCAN optical spectrum and HSE06 levels in our DFT code, 6 runs (100 atoms): 154 to 486 s each on 16 vCPUs (Intel Xeon)."]}